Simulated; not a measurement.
{"formula": "Fe3O4", "space_group": "Fd-3m", "property": "the optical frequencies, with the atoms that move in each", "method": {"name": "lattice dynamics at Γ, starting from the crystal as relaxed in r²SCAN0", "program": "Our DFT code for the ground state", "in_general": "The harmonic frequencies at the zone centre of the primitive cell are calculated in the ground state's own method and magnetic order, for a metal or an insulator. They leave out the longitudinal shift, anharmonicity and the rest of the zone, so they can't show that a crystal is stable. Against 15 or more crystals' measurements, r²SCAN's and HSE06's highest frequency was typically 2 or 3% off, more if soft. Our DFT code gives the force constants, or VASP the forces on displaced atoms, from which our own scripts take them. The scripts impose the crystal's symmetry and the acoustic sum rule, and find the modes."}, "structure": {"origin_choice": 2, "cell": {"a": 8.387}, "sites": [["Fe", "8a", 0.125, 0.125, 0.125], ["Fe", "16d", 0.5, 0.5, 0.5], ["O", "32e", 0.2546, 0.2546, 0.2546]], "relaxed_in": "r²SCAN0", "starting_structure": "a measured one from the Crystallography Open Database"}, "values": {"lowest_optical_vibration_at_Γ_in_cm⁻¹": null, "highest_vibration_at_Γ_without_the_longitudinal_shift_in_cm⁻¹": null}, "notes_on_the_results": {"notes": ["Optical vibrations: no result. Its electrons found their state only from a start with a U, so the response's own runs could settle in another."]}}